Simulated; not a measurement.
{"formula": "Ni2GaO4", "space_group": "Fd-3m", "property": "relaxed structure and formation energy", "method": {"name": "r²SCAN", "program": "dft", "known_error": "On oxides and halides in our tests, it missed measured formation enthalpies by 0.07 eV per atom and volumes by 1% on average. Its competing phases and elements may have used any of our builds. Put on one zero, their energies agreed within 0.13 meV per atom in nine of ten, but about one magnetic run in fifty ended in another state."}, "notes": ["A learned potential took the relaxation's first steps, and DFT finished it. No distortion of lower symmetry was looked for, except any that an order of spins or orbitals brings, so the crystal may be unstable against one.", "The hull is built from a list of measured and predicted phases of these elements, in the same method. Most of those were relaxed by a learned potential and then loosely by DFT, which in a few left the potential's cell as it was.", "In our tests the cohesive energies of 22 transition metals missed by 0.4 eV per atom on average, and a compound carries its elements' errors in proportion.", "The states at the Fermi level are averaged over about 0.1 eV.", "Without a U, r²SCAN can turn an insulating oxide or halide with moments into a metal.", "r²SCAN can give a metal moments that are too large, or that the real one lacks, and can choose the wrong order."], "structure": {"origin_choice": 2, "cell": {"a": 8.191}, "sites": [["Ni", "16c", 0, 0, 0], ["Ga", "8b", 0.375, 0.375, 0.375], ["O", "32e", 0.2431, 0.2431, 0.2431]], "relaxed_in": "r²SCAN", "before_relaxation": {"source": "a calculated one from the Open Quantum Materials Database", "space_group": "Fd-3m", "origin_choice": 2, "cell": {"a": 8.217}, "sites": [["Ni", "16c", 0, 0, 0], ["Ga", "8b", 0.375, 0.375, 0.375], ["O", "32e", 0.2437, 0.2437, 0.2437]]}}, "values": {"formation_energy_eV_per_atom": -1.481, "energy_above_hull_meV_per_atom": 15, "cohesive_energy_eV_per_atom": 4.84, "band_gap_eV": 0.0, "states_at_fermi_level_per_eV_per_atom": 0.45, "unenhanced_sommerfeld_coefficient_mJ_per_K2_per_mol_of_atoms": 1.07, "density_g_per_cm3": 6.07, "volume_Å3_per_atom": 9.81, "magnetic_order": "ferromagnetic", "kind_of_order_is_decided_in_this_method": true, "net_moment_μB_per_formula_unit": 3.0, "dimensions_of_bonding": 3, "is_polar": false, "nearest_neighbours_Å": {"Ga–O": 1.87, "Ni–O": 1.99}, "neighbours": {"Ni": "6 O at 1.99 Å [NiO₆ octahedron, angles 87 to 93°]", "Ga": "4 O at 1.87 Å [GaO₄ tetrahedron]", "O": "1 Ga at 1.87 Å and 3 Ni at 1.99 Å"}, "shortest_distances_of_other_pairs_Å": {"Ni–Ni": 2.9, "Ni–Ga": 3.4, "Ga–Ga": 3.55}, "lowest_mixture_of_other_formulas": [{"formula": "Ni3O4", "space_group": "Fd-3m", "share_of_atoms": 0.5, "formation_energy_eV_per_atom": -1.127, "structure_is_by_analogy": true}, {"formula": "NiGa2O4", "space_group": "P4_122", "share_of_atoms": 0.5, "formation_energy_eV_per_atom": -1.865, "structure_is_from": "OQMD"}], "energy_above_that_mixture_meV_per_atom": 15}, "notes_on_the_results": {"notes": ["Through its 6 O, Ni shares edges with 6 Ni, and corners with 6 Ga. Through its 4 O, Ga shares corners with 12 Ni.", "The formation energy is relative to ferromagnetic fcc Ni, α-Ga and O₂ molecules.", "Learned potentials relaxed some other structures of this formula and put them higher, and DFT didn't calculate them, so one may still be lower. The nearest is in space group Imma, and is estimated to lie about 55 meV per atom higher.", "The relaxed crystal is itself among the listed phases, one built by analogy."]}, "run_times": {"relaxation_and_ground_state": ["The learned potential PET-OMat, first guess at the structure, which DFT may not use (14 atoms): 13 s on 4 vCPUs (Intel Xeon).", "r²SCAN single point, 8 runs: from 4 s (14 atoms, 6×6×6 k-mesh, light settings) to 7.4 min (28 atoms, 432 k-points, spin-polarised) on 4 vCPUs, summing to 9.4 min.", "r²SCAN single point, 3 runs (28 atoms, 108 k-points, spin-polarised, light settings): 12 to 16 s each on 16 vCPUs, summing to 40 s.", "r²SCAN relaxation (14 atoms, 7×7×7 k-mesh, spin-polarised, 5 steps): 10 s on 16 vCPUs (AMD EPYC).", "r²SCAN relaxation, 2 runs (28 atoms, spin-polarised): 4 s (196 k-points, 5 steps) and 6 s (150 k-points, 8 steps) on one H100 GPU.", "r²SCAN single point (28 atoms, 36 k-points, spin-polarised): 22 s on 4 vCPUs (AMD EPYC 9R45).", "r²SCAN relaxation (28 atoms, 150 k-points, spin-polarised, 11 steps): 4.7 min on 4 vCPUs (Intel Xeon).", "r²SCAN single point with band energies (14 atoms, 864 k-points, bands at 72 k-points, spin-polarised): 10 s on 16 vCPUs (AMD EPYC).", "r²SCAN single point with band energies (14 atoms, 864 k-points, bands at 3 k-points, spin-polarised): 12 s on 4 vCPUs (AMD EPYC 9R45).", "Together these used 76 vCPU-minutes and 10 s of an H100."]}}